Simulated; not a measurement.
{"formula": "C11H15ClN4O", "space_group": "P-1", "property": "band gap", "method": {"name": "HSE06, without phonons or spin–orbit coupling, but for the values that name the coupling", "program": "dft", "known_error": "In our tests on crystals of molecules or rare-gas atoms, HSE06's gap was 2 to 4.6 eV narrower than our G₀W₀'s and 3.8 narrower than one measured band gap, though 0.3 above one edge of absorption."}, "notes": ["Coordinates of k are in the reciprocal axes of the conventional cell."], "caution": "The crystal's structure or ground state is in some doubt; see the notes after the results.", "structure": {"cell": {"a": 5.782, "b": 10.881, "c": 10.066, "alpha": 106.25, "beta": 101.37, "gamma": 97.21}, "sites": [["C", "2i", -0.0388, 0.4068, 0.1313], ["C", "2i", -0.0473, 0.2954, -0.0022], ["C", "2i", 0.1171, 0.2033, 0.0324], ["C", "2i", 0.1848, 0.7572, 0.5995], ["C", "2i", 0.275, 0.1803, 0.6034], ["C", "2i", 0.2176, 0.481, 0.2036], ["C", "2i", 0.3735, 0.7778, 0.5304], ["C", "2i", 0.3848, 0.689, 0.3955], ["C", "2i", 0.3825, 0.3884, 0.2369], ["C", "2i", 0.3737, 0.2789, 0.1015], ["C", "2i", 0.4356, 0.1157, 0.4139], ["H", "2i", 0.0277, 0.9298, 0.3813], ["H", "2i", 0.1079, 0.6329, 0.7926], ["H", "2i", 0.1541, 0.5261, 0.8937], ["H", "2i", 0.0969, 0.217, 0.7589], ["H", "2i", 0.0523, 0.158, 0.1063], ["H", "2i", 0.0104, 0.3371, 0.9194], ["H", "2i", 0.2326, 0.7563, 0.0513], ["H", "2i", 0.0937, 0.5664, 0.3905], ["H", "2i", 0.1937, 0.8348, 0.6994], ["H", "2i", 0.1115, 0.1234, 0.9366], ["H", "2i", 0.3201, 0.3476, 0.3143], ["H", "2i", 0.2875, 0.5296, 0.134], ["H", "2i", 0.4349, 0.5558, 0.7128], ["H", "2i", 0.5068, 0.7866, 0.8748], ["H", "2i", 0.5602, 0.6796, 0.9749], ["O", "2i", 0.0182, 0.6618, 0.5556], ["N", "2i", 0.1008, 0.1533, 0.6657], ["N", "2i", 0.2151, 0.5821, 0.333], ["N", "2i", 0.2626, 0.0913, 0.4743], ["N", "2i", 0.4409, 0.2882, 0.6692], ["Cl", "2i", 0.4108, 1.0014, 0.248]], "relaxed_in": "r²SCAN+rVV10", "starting_structure": "a measured one from the Crystallography Open Database"}, "values": {"band_gap_eV": 4.05, "gap_type": "direct", "valence_top_at": "zone-boundary point k = (0.5, 0, −0.5)", "conduction_bottom_at": "zone-boundary point k = (0.5, 0, −0.5)", "least_direct_gap_eV": 4.05, "band_gap_with_spin_orbit_eV": 4.05}, "ground_state": {"method": "r²SCAN+rVV10", "program": "dft", "energy_above_hull_meV_per_atom": 182, "band_gap_eV": 3.21, "magnetic_order": "none"}, "notes_on_the_results": {"notes": ["The conduction bands are as low at a point near k = (0.46, 0.28, −0.33), to within 0.01 eV.", "Spin–orbit coupling doesn't change the gap in r²SCAN on this structure, and so is taken not to change HSE06's.", "The remaining notes are on the crystal's structure and ground state.", "The crystal's relaxation moved far from the starting structure.", "Its cell's c ends 7% shorter than in the measured structure from which it began. The calculation leaves out thermal and zero-point expansion."]}, "run_times": {"this_property": ["HSE06 single point with band energies (64 atoms, 12 k-points, bands at 5 k-points): 58 s on 32 vCPUs (Intel Xeon).", "r²SCAN single point, 2 runs (64 atoms): 5 s (16 k-points) and 13 s (72 k-points) on 16 vCPUs (AMD EPYC).", "r²SCAN single point with band energies, 3 runs (64 atoms, 16 k-points): from 20 s (bands at 92 k-points) to 47 s (bands at 46 k-points) on 16 vCPUs, summing to 93 s.", "r²SCAN+SOC single point with band energies (64 atoms, 16 k-points, with a search for the band edges over many further k-points): 19 s on 16 vCPUs (AMD EPYC).", "Together these used 66 vCPU-minutes.", "Of these, the runs added for a study of the band edges with spin–orbit coupling (methods run: r²SCAN, r²SCAN+SOC) used 35 vCPU-minutes.", "A calculation may also rest on runs that weren't added for it."]}}